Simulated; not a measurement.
{"formula": "NaBaBi", "space_group": "P-62m", "property": "electric field gradients and quadrupole couplings", "method": {"name": "r²SCAN+rVV10", "program": "dft", "known_error": "In our tests on 74 crystals, 83 quadrupole couplings of various elements lay typically 10% from the measured ones, and within 25% four times in five, though small ones can be far off."}, "notes": ["The gradients are for atoms at rest. Vzz is the tensor's principal value of largest size. A coupling is the size of eQVzz/h, for the isotope's tabulated quadrupole moment Q (Stone, IAEA, INDC(NDS)-0833, 2021, and for Bi arXiv:2503.19488). A site's number counts its element's sites in the structure's order. The gradients are calculated with harder PAW data than usual, which can change the gradients at elements other than Bi by about a tenth.", "Spin–orbit coupling is left out, which can move the gradients at and beside Bi. In our tests it moved some heavy elements' by next to nothing, and Bi's in Bi₂Se₃ by over half.", "The remaining notes are on the crystal's structure and ground state.", "The ground state's two gaps alone don't show whether spin–orbit coupling has inverted the bands.", "Without spin–orbit coupling, the gap in r²SCAN+rVV10 of a compound of Pb, Bi or Po can be far wider than the real one, as it is in PbTe and Bi₂Te₃.", "With spin–orbit coupling a gap in r²SCAN+rVV10 is usually too narrow, unless the bands are inverted, so it needn't be nearer the real one than the gap without."], "structure": {"cell": {"a": 8.6, "c": 5.125}, "sites": [["Na", "3f", 0.2404, 0, 0], ["Ba", "3g", 0.5811, 0, 0.5], ["Bi", "1b", 0, 0, 0.5], ["Bi", "2c", "1/3", "2/3", 0]], "relaxed_in": "r²SCAN+rVV10", "starting_structure": "a measured one from the Crystallography Open Database"}, "values": {"sites": {"Na": {"Vzz_1e21_V_per_m2": -0.31, "asymmetry": 0.34, "isotope": "23Na", "quadrupole_coupling_size_MHz": 0.784, "highest_NQR_line_MHz": 0.4}, "Ba": {"Vzz_1e21_V_per_m2": 8.76, "asymmetry": 0.03, "isotope": "137Ba", "quadrupole_coupling_size_MHz": 50.0, "highest_NQR_line_MHz": 25.0}, "Bi1": {"Vzz_1e21_V_per_m2": -4.73, "asymmetry": 0.0, "Vzz_axis": "along c", "isotope": "209Bi", "quadrupole_coupling_size_MHz": 48.3, "highest_NQR_line_MHz": 8.05}, "Bi2": {"Vzz_1e21_V_per_m2": -11.8, "asymmetry": 0.0, "Vzz_axis": "along c", "isotope": "209Bi", "quadrupole_coupling_size_MHz": 120, "highest_NQR_line_MHz": 20.0}}}, "ground_state": {"method": "r²SCAN+rVV10", "program": "dft", "energy_above_hull_meV_per_atom": 0, "magnetic_order": "none"}, "notes_on_the_results": {"notes": ["By Löwdin's projections, Bi1's p orbital along the axis of Vzz holds 1.51 electrons, and the two across it 1.41 each on average; Bi2's p orbital along the axis of Vzz holds 1.36 electrons, and the two across it 1.39 each on average. These counts move charge from anions to cations, so they compare only between sites with like neighbours, and to about 0.03 electron. In our tests an imbalance of under 0.2 electron followed the gradient poorly."]}, "run_times": {"this_property": ["r²SCAN+rVV10 single point with electric field gradients (9 atoms, 200 k-points, 800 eV cutoff): 53 s on 4 vCPUs (AMD EPYC).", "r²SCAN+rVV10 single point (9 atoms, 200 k-points): 22 s on 4 vCPUs (AMD EPYC).", "Together these used 5.0 vCPU-minutes."]}}